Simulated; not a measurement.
{"case": "S in place of N at the interface of Al₀.₂₅Ga₀.₇₅N on GaN(0001)", "method": "The results below are calculated by density functional theory, and not measured. Each follows the name of its functional. The learned potential PET-MAD relaxed 94 starting structures. From its lowest and displacements of the best, r²SCAN in our DFT code (PAW, 500 eV, Gaussian smearing of 0.1 eV) relaxed 21 to 0.02 eV/Å on a shifted 4×4 k-mesh, and gave the listed sites' values on 10×10. The cell keeps the clean superlattice's size. HSE06, also in our DFT code, ran on the whole cell at r²SCAN's structures. Its value is its difference from r²SCAN on 4×4, added to r²SCAN's. Taking that on 3×3 instead moves the energies and shifts that are given by up to 0.09 eV. Band edges are the bulk crystal's in the same functional, placed in the cell by the potential at its atoms. A site has spin only where a moment is given, but HSE06 also allows it on the others that have no wide gap. Nothing has spin–orbit coupling.", "check_against_measurements": "Eight partition energies, of B, P and As between Si or Ge and SiGe and of Be and Zn at junctions on GaAs and InP, were compared with values worked out from measured concentrations, after scaling to the measured alloy where that differed. r²SCAN had the preferred side right in all eight and missed them by 0.05 eV (root mean square), and HSE06 by 0.07 eV, against 0.12 eV for guessing no preference. Arsenic was tested only against Ge, and the values on Si are means over two ordered alloys, of which that with 25% Ge gave P no preference. No measurement tested the segregation energies to the interface itself, the shifts, the offsets, any interstitial, any other dopant or host, or any other sort of junction.", "numerical_checks": "In 13 cases at such junctions, r²SCAN single points in VASP came within 0.02 eV of our DFT code's for one segregation energy each and any shift, and a finer k-mesh moved those by up to 0.02 eV. A longer search found no lower site for that energy. In eight more, with Li, Na, Cu, Br, Tl, Pb, Sc and Cd, r²SCAN in VASP came within 0.03 eV.", "limits": "This is one ordered interface at 0 K, with one dopant atom in each cell. It has no steps, dislocations, vacancies, clusters or second phases, which can dominate a real sample, and nothing tests whether so much of the dopant would dissolve.", "interface": "Calculated figures here are r²SCAN's, unless another method is named. The cell is a coherent (0001) superlattice of 23 Å of GaN and 23 Å of Al₀.₂₅Ga₀.₇₅N, in the wurtzite structure, at r²SCAN's lattice constant of GaN (a = 3.183 Å). The Al₀.₂₅Ga₀.₇₅N is stretched by 0.7% in the plane. The Al₀.₂₅Ga₀.₇₅N is an ordered stand-in for the random alloy, in which every N has one Al and three Ga neighbours. The two interfaces have opposite polarisation charges, and the doped one, in the cell's middle, has the Al₀.₂₅Ga₀.₇₅N on the Ga-polar face. In the clean cell no carriers screen those charges, so an electron's energy changes by −0.09 eV/nm upwards through the GaN and by +0.09 through the Al₀.₂₅Ga₀.₇₅N. These fields depend on the layers' thicknesses, and a dopant's carriers can screen them. The atoms and the period were relaxed in r²SCAN from the ideal lattice's sites. No intermixed or stepped interface was tried, and there are no dislocations.", "definitions": "The segregation energy is that of the cell with S on the lowest site found at the interface, less that with it on the lowest found in one side's interior, both in place of N. It is negative where the dopant prefers the interface, which reaches from about 4.4 Å under the boundary to 2.6 Å over it. The boundary is the height at which GaN, below, meets Al₀.₂₅Ga₀.₇₅N. The energies in sites count from that lowest site at the interface. Every cell is neutral and has one dopant, so in an interior too the dopants form a sheet. Its carriers can pass to the other side, 1 to 2 nm away, so that reference isn't a bulk crystal's at a set Fermi level. The shift is the rise that the dopant gives to the bands of Al₀.₂₅Ga₀.₇₅N against those of GaN, from the electrostatic potential at each side's deep atoms, followed along its slope to the boundary. Only one of the cell's two interfaces is doped. An offset is the edge of Al₀.₂₅Ga₀.₇₅N less that of GaN. It wasn't tried in place of Ga or Al or as an interstitial, where it may lie lower.", "warnings": ["There is no value at a lower density, so how far the results are from a lone dopant's is untested.", "Some of these results are doubtful; see the notes after them."], "dopant_density_in_1e14_per_cm2": 2.85, "segregation_energy_eV": {"from the interior of GaN": {"r2SCAN": 0.01, "HSE06": -0.03}, "from the interior of Al₀.₂₅Ga₀.₇₅N": {"r2SCAN": -0.17, "HSE06": -0.12}}, "band_offset_shift_eV": {"r2SCAN": null, "HSE06": null}, "lowest_site_at_the_interface": {"relaxed_in": "r2SCAN", "place": "the fourth atomic layer of GaN", "sort": "in place of N", "height_over_the_boundary_A": -4.2, "neighbours": "4 Ga at 2.25 to 2.28 Å", "replaces_atom": 59, "moment_muB": {"r2SCAN": 0.5}}, "partition_energy_eV": {"inside Al₀.₂₅Ga₀.₇₅N less inside GaN": {"r2SCAN": 0.18, "HSE06": 0.1}}, "band_offsets_eV": {"r2SCAN": {"clean": {"valence": -0.21, "conduction": 0.32}}, "HSE06": {"clean": {"valence": -0.21, "conduction": 0.3}}}, "sites": [{"relaxed_in": "r2SCAN", "place": "the interior of GaN", "sort": "in place of N", "height_over_the_boundary_A": -12.0, "neighbours": "4 Ga at 2.23 to 2.29 Å", "replaces_atom": 33, "counts_as_the_interface": false, "energy_eV": {"r2SCAN": -0.01, "HSE06": 0.03}}, {"relaxed_in": "r2SCAN", "place": "the sixth atomic layer of GaN", "sort": "in place of N", "height_over_the_boundary_A": -6.8, "neighbours": "4 Ga at 2.25 to 2.28 Å", "replaces_atom": 49, "moment_muB": {"r2SCAN": 0.4}, "counts_as_the_interface": false, "energy_eV": {"r2SCAN": 0.0}}, {"relaxed_in": "r2SCAN", "place": "the fourth atomic layer of GaN", "sort": "in place of N", "height_over_the_boundary_A": -4.2, "neighbours": "4 Ga at 2.25 to 2.28 Å", "replaces_atom": 59, "moment_muB": {"r2SCAN": 0.5}, "counts_as_the_interface": true, "energy_eV": {"r2SCAN": 0.0, "HSE06": 0.0}, "band_offset_shift_eV": {"r2SCAN": null, "HSE06": null}}, {"relaxed_in": "r2SCAN", "place": "the second atomic layer of GaN", "sort": "in place of N", "height_over_the_boundary_A": -1.6, "neighbours": "4 Ga at 2.25 to 2.28 Å", "replaces_atom": 65, "moment_muB": {"r2SCAN": 0.5}, "counts_as_the_interface": true, "energy_eV": {"r2SCAN": 0.04}, "band_offset_shift_eV": {"r2SCAN": null}}, {"relaxed_in": "r2SCAN", "place": "the second atomic layer of GaN", "sort": "in place of N", "height_over_the_boundary_A": -1.6, "neighbours": "4 Ga at 2.26 to 2.28 Å", "replaces_atom": 67, "moment_muB": {"r2SCAN": 0.7}, "counts_as_the_interface": true, "energy_eV": {"r2SCAN": 0.04}, "band_offset_shift_eV": {"r2SCAN": null}}, {"relaxed_in": "r2SCAN", "place": "the first atomic layer of Al₀.₂₅Ga₀.₇₅N", "sort": "in place of N", "height_over_the_boundary_A": 1.0, "neighbours": "4 Ga at 2.27 Å", "replaces_atom": 75, "moment_muB": {"r2SCAN": 0.8}, "counts_as_the_interface": true, "energy_eV": {"r2SCAN": 0.03, "HSE06": -0.02}, "band_offset_shift_eV": {"r2SCAN": null, "HSE06": null}}, {"relaxed_in": "r2SCAN", "place": "the interior of Al₀.₂₅Ga₀.₇₅N", "sort": "in place of N", "height_over_the_boundary_A": 11.3, "neighbours": "1 Al at 2.25 Å and 3 Ga at 2.27 Å", "replaces_atom": 107, "moment_muB": {"r2SCAN": 0.8}, "counts_as_the_interface": false, "energy_eV": {"r2SCAN": 0.21}}, {"relaxed_in": "r2SCAN", "place": "the interior of Al₀.₂₅Ga₀.₇₅N", "sort": "in place of N", "height_over_the_boundary_A": 11.3, "neighbours": "1 Al at 2.24 Å and 3 Ga at 2.27 to 2.28 Å", "replaces_atom": 105, "moment_muB": {"r2SCAN": 0.7}, "counts_as_the_interface": false, "energy_eV": {"r2SCAN": 0.17, "HSE06": 0.12}}], "change_in_an_electrons_potential_energy": {"about": "In r²SCAN, with the dopant on that lowest site: the median over the other atoms in slices of 4 Å, against the deep atoms of GaN.", "height_over_the_boundary_A": [-22, -18, -14, -10, -6, -2, 2, 6, 10, 14, 18, 22], "eV": [0.17, 0.14, 0.08, -0.05, -0.18, -0.19, -0.04, 0.06, 0.13, 0.15, 0.17, 0.18]}, "why_null": ["For r²SCAN's shift, HSE06's shift and a shift in sites: the doped cell has a partly filled band or bent bands, so that the shift depends on where it's read."], "structures": {"about": "Cartesian positions in Å, both relaxed in r²SCAN. The doped one has the lowest site at the interface, and began from PET-MAD's relaxed structure. Atoms count from 1.", "cell": [[6.3656, 0.0, 0.0], [-3.1828, 5.5127, 0.0], [0.0, 0.0, 46.383]], "boundary_z": 23.05, "clean": ["N -0.001 1.840 0.713", "N -1.591 4.593 0.712", "N 3.182 1.838 0.668", "N 1.589 4.593 0.713", "Ga 1.595 0.922 1.338", "Ga 4.768 0.922 1.338", "Ga -0.001 3.675 1.350", "Ga 3.181 3.670 1.338", "N 1.592 0.920 3.293", "N 4.771 0.920 3.293", "N -0.001 3.675 3.301", "N 3.181 3.673 3.293", "Ga -0.001 1.837 3.931", "Ga -1.594 4.595 3.931", "Ga 3.181 1.838 3.934", "Ga 1.591 4.595 3.931", "N -0.001 1.837 5.886", "N -1.593 4.594 5.886", "N 3.181 1.838 5.888", "N 1.591 4.594 5.886", "Ga 1.590 0.919 6.523", "Ga 4.773 0.919 6.524", "Ga -0.001 3.675 6.521", "Ga 3.181 3.676 6.523", "N 1.590 0.919 8.478", "N 4.773 0.919 8.478", "N -0.002 3.675 8.477", "N 3.181 3.675 8.478", "Ga -0.001 1.838 9.114", "Ga -1.593 4.594 9.114", "Ga 3.181 1.838 9.114", "Ga 1.590 4.594 9.114", "N -0.001 1.838 11.069", "N -1.593 4.594 11.069", "N 3.182 1.838 11.069", "N 1.590 4.594 11.069", "Ga 1.590 0.919 11.705", "Ga 4.773 0.919 11.706", "Ga -0.002 3.675 11.706", "Ga 3.181 3.675 11.705", "N 1.590 0.919 13.660", "N 4.773 0.919 13.660", "N -0.001 3.676 13.660", "N 3.181 3.676 13.660", "Ga -0.001 1.838 14.297", "Ga -1.593 4.594 14.297", "Ga 3.182 1.838 14.297", "Ga 1.590 4.594 14.297", "N -0.001 1.838 16.252", "N -1.592 4.594 16.251", "N 3.181 1.838 16.251", "N 1.590 4.594 16.252", "Ga 1.590 0.919 16.888", "Ga 4.773 0.919 16.888", "Ga -0.001 3.676 16.890", "Ga 3.181 3.676 16.888", "N 1.590 0.919 18.842", "N 4.773 0.919 18.842", "N -0.001 3.676 18.845", "N 3.181 3.676 18.842", "Ga -0.001 1.837 19.480", "Ga -1.594 4.595 19.480", "Ga 3.181 1.838 19.478", "Ga 1.591 4.595 19.480", "N -0.001 1.835 21.436", "N -1.595 4.596 21.436", "N 3.181 1.838 21.430", "N 1.593 4.596 21.436", "Ga 1.592 0.920 22.075", "Ga 4.771 0.920 22.074", "Ga -0.001 3.675 22.064", "Ga 3.182 3.674 22.075", "N 1.621 0.937 24.034", "N 4.742 0.937 24.034", "N -0.001 3.675 24.010", "N 3.182 3.640 24.034", "Ga -0.001 1.838 24.651", "Ga -1.592 4.594 24.651", "Al 3.182 1.838 24.638", "Ga 1.590 4.594 24.651", "N 0.000 1.873 26.607", "N -1.561 4.576 26.607", "N 3.182 1.838 26.532", "N 1.560 4.576 26.607", "Ga 1.597 0.923 27.211", "Ga 4.767 0.923 27.212", "Al 0.000 3.675 27.207", "Ga 3.182 3.668 27.211", "N 1.624 0.938 29.168", "N 4.741 0.938 29.168", "N 0.000 3.675 29.098", "N 3.182 3.637 29.168", "Ga 0.000 1.844 29.773", "Ga -1.586 4.591 29.772", "Al 3.183 1.838 29.773", "Ga 1.586 4.591 29.773", "N 0.000 1.875 31.730", "N -1.559 4.575 31.729", "N 3.183 1.838 31.663", "N 1.559 4.575 31.730", "Ga 1.597 0.922 32.336", "Ga 4.769 0.922 32.336", "Al 0.000 3.675 32.334", "Ga 3.183 3.669 32.336", "N 1.624 0.938 34.292", "N 4.742 0.938 34.292", "N 0.000 3.675 34.224", "N 3.183 3.638 34.292", "Ga 0.000 1.844 34.898", "Ga -1.586 4.591 34.898", "Al 3.183 1.838 34.897", "Ga 1.586 4.591 34.898", "N 0.000 1.876 36.855", "N -1.559 4.575 36.855", "N 3.183 1.838 36.787", "N 1.559 4.575 36.855", "Ga 1.596 0.922 37.460", "Ga 4.769 0.922 37.460", "Al 0.000 3.675 37.459", "Ga 3.182 3.669 37.460", "N 1.623 0.938 39.417", "N 4.742 0.938 39.417", "N 0.000 3.676 39.350", "N 3.182 3.638 39.417", "Ga 0.000 1.844 40.023", "Ga -1.586 4.591 40.023", "Al 3.182 1.838 40.020", "Ga 1.586 4.591 40.023", "N -0.001 1.876 41.980", "N -1.559 4.575 41.980", "N 3.182 1.838 41.909", "N 1.558 4.575 41.980", "Ga 1.597 0.923 42.584", "Ga 4.767 0.923 42.584", "Al -0.001 3.675 42.585", "Ga 3.182 3.668 42.584", "N 1.625 0.939 44.540", "N 4.738 0.939 44.540", "N -0.001 3.675 44.478", "N 3.182 3.635 44.540", "Ga -0.001 1.842 45.144", "Ga -1.589 4.592 45.143", "Al 3.182 1.838 45.152", "Ga 1.587 4.592 45.144"], "doped": ["N 0.000 1.838 0.685", "N -1.590 4.592 0.685", "N 3.182 1.837 0.640", "N 1.589 4.592 0.685", "Ga 1.596 0.921 1.302", "Ga 4.769 0.921 1.302", "Ga 0.000 3.674 1.314", "Ga 3.182 3.668 1.302", "N 1.593 0.919 3.252", "N 4.772 0.919 3.252", "N 0.000 3.674 3.260", "N 3.182 3.672 3.252", "Ga 0.000 1.835 3.881", "Ga -1.593 4.594 3.881", "Ga 3.182 1.837 3.885", "Ga 1.592 4.594 3.881", "N 0.000 1.836 5.832", "N -1.592 4.593 5.832", "N 3.182 1.837 5.835", "N 1.592 4.593 5.832", "Ga 1.590 0.917 6.460", "Ga 4.775 0.917 6.460", "Ga 0.000 3.674 6.457", "Ga 3.182 3.675 6.460", "N 1.590 0.917 8.412", "N 4.775 0.917 8.412", "N 0.000 3.674 8.409", "N 3.182 3.675 8.412", "Ga 0.000 1.838 9.037", "Ga -1.591 4.592 9.037", "Ga 3.182 1.836 9.032", "Ga 1.590 4.592 9.037", "N 0.000 1.839 10.992", "N -1.590 4.592 10.992", "N 3.182 1.836 10.982", "N 1.589 4.592 10.992", "Ga 1.594 0.919 11.608", "Ga 4.771 0.919 11.608", "Ga -0.001 3.674 11.624", "Ga 3.182 3.671 11.608", "N 1.596 0.921 13.560", "N 4.768 0.921 13.561", "N -0.001 3.674 13.592", "N 3.182 3.667 13.560", "Ga -0.001 1.815 14.181", "Ga -1.611 4.604 14.181", "Ga 3.182 1.836 14.212", "Ga 1.609 4.603 14.181", "N -0.001 1.807 16.142", "N -1.618 4.608 16.142", "N 3.182 1.836 16.171", "N 1.616 4.607 16.142", "Ga 1.597 0.922 16.830", "Ga 4.767 0.921 16.830", "Ga -0.001 3.674 16.552", "Ga 3.182 3.666 16.830", "N 1.622 0.936 18.790", "N 4.742 0.935 18.790", "S -0.001 3.674 18.837", "N 3.182 3.636 18.791", "Ga -0.001 1.566 19.626", "Ga -1.826 4.728 19.627", "Ga 3.182 1.836 19.490", "Ga 1.824 4.727 19.626", "N 0.000 1.826 21.549", "N -1.600 4.597 21.550", "N 3.183 1.836 21.467", "N 1.600 4.597 21.549", "Ga 1.604 0.925 22.183", "Ga 4.761 0.925 22.183", "Ga 0.000 3.673 22.145", "Ga 3.183 3.658 22.183", "N 1.627 0.938 24.128", "N 4.738 0.938 24.128", "N 0.000 3.674 24.096", "N 3.182 3.632 24.128", "Ga 0.000 1.840 24.736", "Ga -1.589 4.591 24.736", "Al 3.183 1.836 24.739", "Ga 1.588 4.590 24.736", "N 0.000 1.871 26.685", "N -1.561 4.575 26.685", "N 3.182 1.836 26.620", "N 1.561 4.575 26.685", "Ga 1.596 0.920 27.288", "Ga 4.769 0.920 27.288", "Al 0.000 3.674 27.280", "Ga 3.182 3.668 27.288", "N 1.624 0.937 29.237", "N 4.741 0.937 29.237", "N 0.000 3.674 29.166", "N 3.182 3.636 29.237", "Ga 0.000 1.843 29.835", "Ga -1.586 4.589 29.835", "Al 3.182 1.836 29.835", "Ga 1.585 4.589 29.835", "N 0.000 1.874 31.784", "N -1.559 4.574 31.784", "N 3.182 1.837 31.718", "N 1.558 4.574 31.784", "Ga 1.596 0.921 32.383", "Ga 4.769 0.921 32.383", "Al 0.000 3.674 32.383", "Ga 3.182 3.668 32.383", "N 1.624 0.937 34.333", "N 4.741 0.937 34.333", "N 0.000 3.674 34.266", "N 3.182 3.637 34.333", "Ga 0.000 1.843 34.932", "Ga -1.586 4.590 34.932", "Al 3.182 1.837 34.931", "Ga 1.586 4.590 34.932", "N 0.000 1.874 36.881", "N -1.559 4.574 36.881", "N 3.182 1.837 36.814", "N 1.558 4.574 36.881", "Ga 1.596 0.921 37.480", "Ga 4.769 0.921 37.480", "Al 0.000 3.674 37.479", "Ga 3.182 3.668 37.480", "N 1.623 0.936 39.430", "N 4.742 0.936 39.430", "N 0.000 3.674 39.363", "N 3.182 3.637 39.430", "Ga 0.000 1.843 40.029", "Ga -1.586 4.590 40.029", "Al 3.182 1.837 40.026", "Ga 1.586 4.590 40.029", "N 0.000 1.874 41.979", "N -1.559 4.574 41.979", "N 3.182 1.837 41.909", "N 1.558 4.574 41.979", "Ga 1.598 0.922 42.577", "Ga 4.767 0.922 42.577", "Al 0.000 3.674 42.578", "Ga 3.182 3.667 42.577", "N 1.626 0.938 44.526", "N 4.739 0.938 44.526", "N 0.000 3.674 44.464", "N 3.182 3.634 44.526", "Ga 0.000 1.841 45.122", "Ga -1.588 4.591 45.122", "Al 3.182 1.837 45.131", "Ga 1.587 4.591 45.122"]}, "notes_on_the_results": {"warnings": ["The cell's built-in field acts on any carriers that the dopant frees, so its values depend on the layers' thickness.", "The cell is so narrow that on a main site, in r²SCAN, S presses one of its neighbours to 2.64 Å from one of its copy's, against 3.17 Å in the clean cell. So the results may be far from a lone dopant's."]}, "run_times": ["r²SCAN relaxation in our DFT code, 29 runs (144 atoms): 77 to 756 s each on 16 vCPUs (AMD EPYC, Intel Xeon).", "search of the dopant's sites with the learned potential PET-MAD (144 atoms): 214 s on 16 vCPUs (AMD EPYC).", "r²SCAN single point in our DFT code, 19 runs (144 atoms): 50 to 588 s each on 16 vCPUs (AMD EPYC, Intel Xeon).", "run in our DFT code that needed a larger machine, 8 runs (144 atoms): 585 to 1,795 s each on 60 vCPUs (AMD EPYC, Intel Xeon).", "r²SCAN single point in our DFT code, 7 runs (144 atoms): 423 to 1,531 s each on 60 vCPUs (AMD EPYC, Intel Xeon).", "run in our DFT code that needed a larger machine (144 atoms): 211 s on 16 vCPUs (AMD EPYC).", "HSE06 single point in our DFT code, 5 runs (144 atoms): 93 to 491 s each on 60 vCPUs (AMD EPYC, Intel Xeon).", "HSE06 single point in our DFT code (144 atoms): 199 s on 16 vCPUs (AMD EPYC).", "HSE06 single point in our DFT code, 4 runs (144 atoms): 274 to 520 s each on 32 vCPUs (AMD EPYC).", "r²SCAN band edges of a bulk crystal in our DFT code, 4 runs (4 to 16 atoms): 6 to 23 s each on 16 vCPUs (AMD EPYC).", "HSE06 band edges of a bulk crystal in our DFT code, 2 runs (4 to 16 atoms): 10 to 40 s each on 16 vCPUs (AMD EPYC)."]}